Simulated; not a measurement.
{"formula": "La8CoRh2Au", "space_group": "P2/m", "property": "orbital make-up of the electronic states", "method": {"name": "r²SCAN, with Löwdin's projections of the states", "program": "our DFT code", "known_error": "In our tests on 61 crystals, our DFT code and VASP agreed within 0.05 eV on a centre and 1 point on a share nine times in ten, but another choice of orbitals often changes a share by 10 to 60% of itself, and typically moves a centre by 0.1 eV, or by 0.3 for an early metal's d and 0.7 for a metal's p."}, "notes": ["Our DFT code projects the states on free atoms' orbitals, made orthogonal by Löwdin's method, and our own script averages over energy, so counts and shares are approximate.", "A shell's centre is the mean energy of the middle 80% of its filled states, over all its element's atoms, and its marks are the means around their 10% and 90% points. Its count includes its share of the bonds, so a formally empty shell has one too.", "Energies are from the Fermi level, and states are counted down to −12 eV, or −17 for La 5d. A shell may have gaps between its marks, so its centre is a mean and needn't be a level. Weight in a distant band can pull a mark far out, and the centre too.", "Densities of states are of both spins, and are converged to about 5%, except beside narrow peaks and in dips. Those at the Fermi level are averaged over about 0.1 eV, so beside a steep edge they take in its tail.", "The rest of the states lies in shells that aren't named, such as most elements' outer s, or in no orbital, as between the atoms. Most metals' empty p shells aren't projected on, so their neighbours' counts and shares take in part of that weight.", "The d shell of La is wide enough to take in part of the neighbours' states, so its weight in the filled states and at the Fermi level can be too high.", "The f shell of La is empty in the free atom, so its count is mixed in from other states, and its weight in the filled states and at the Fermi level depends much on the projection.", "These states are calculated without spin–orbit coupling, which would split Au 5d.", "The remaining notes are on the crystal's structure and ground state.", "r²SCAN puts the magnetic metals Cr, Fe and Co too low in energy beside many of their compounds, so one that has been made can seem unstable, most of all where that element is among its competing phases."], "values": {"filled_shells": {"La 5d": {"electrons_per_atom": 2.2, "centre_eV": -1.62, "lower_mark_eV": -3.5, "upper_mark_eV": -0.2}, "La 4f": {"electrons_per_atom": 0.2, "centre_eV": -1.8, "lower_mark_eV": -3.6, "upper_mark_eV": -0.2}, "Co 3d": {"electrons_per_atom": 7.9, "centre_eV": -1.79, "lower_mark_eV": -2.3, "upper_mark_eV": -1.2}, "Rh 4d": {"electrons_per_atom": 8.3, "centre_eV": -2.89, "lower_mark_eV": -3.2, "upper_mark_eV": -2.3}, "Au 5d": {"electrons_per_atom": 9.5, "centre_eV": -5.28, "lower_mark_eV": -5.5, "upper_mark_eV": -5.1}}, "states_at_the_fermi_level_per_eV_per_atom": 0.78, "mean_states_per_eV_per_atom_in_ranges_from_the_fermi_level": {"−1.5 to 0 eV": 0.78, "−0.3 to 0 eV": 0.91, "0 to 0.3 eV": 0.87, "0 to 1.5 eV": 1.34}, "shares_at_the_fermi_level_percent": {"La 5d": 71, "La 4f": 7, "Co 3d": 3, "Rh 4d": 3, "Au 5d": 1, "the rest": 15}, "states_at_the_fermi_level_per_eV_per_atom_of_its_element": {"La 5d": 0.83, "La 4f": 0.078, "Co 3d": 0.3, "Rh 4d": 0.14, "Au 5d": 0.056}}, "structure": {"cell": {"a": 6.18, "b": 8.87, "c": 6.95, "beta": 93.14}, "sites": [["La", "2m", 0.3821, 0, 0.7407], ["La", "2n", 0.4042, 0.5, 0.7349], ["La", "4o", 0.1015, 0.2245, 0.2473], ["Co", "1a", 0, 0, 0], ["Rh", "2l", 0.5, 0.2509, 0.5], ["Au", "1b", 0, 0.5, 0]], "relaxed_in": "r²SCAN", "starting_structure": "a calculated one from the Alexandria database"}, "ground_state": {"method": "r²SCAN", "program": "our DFT code", "energy_above_hull_meV_per_atom": 84, "magnetic_order": "none"}, "notes_on_the_results": {"notes": ["Within 1.5 eV of the Fermi level the density of states, per eV and atom and averaged over about 0.1 eV, is highest (1.93) at the upper end of that range. Within 1.5 eV of the Fermi level it is lowest (0.61) at −0.65 eV."]}, "run_times": {"this_property": ["Our DFT code, r²SCAN single point with density of states (12 atoms, 120 k-points, 880-point k-mesh for the density of states): 3.1 min on 16 vCPUs (Intel Xeon)."]}}